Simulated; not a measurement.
{"formula": "Sr2Al3Ge4", "space_group": "Cmce", "property": "optical response and colour of a metal", "method": {"name": "r²SCAN", "program": "dft", "known_error": "In our tests on 21 metals, its reflectance near 633 nm missed the measured one by 4 percentage points in the median, but by 19 to 28 in copper, TiN and AuAl₂, and in an earlier test by 38 in VN."}, "notes": ["The spectrum is that of independent particles, without local fields or spin–orbit coupling. The free electrons' damping isn't calculated, but taken as 0.1 eV. The transitions between bands are smeared by 0.1 eV, and their lifetimes, which would smooth peaks and dips, are left out.", "A reflectance is a flat surface's at normal incidence, and the colour is that of its mirror reflection in daylight. They and ε are means over polarisations. The film is free-standing and has that mean ε, and the sunlight is AM1.5G. The sphere is far smaller than the wavelength, and a value for a range is a mean over photon energy.", "The lowest plasmon is taken as the first energy at which ε₁ rises through zero with an ε₂ under 2, or under 5 if that zero is sharp. The strongest peak of energy loss can lie far higher. Over 8 eV ε₁ often grazes zero, so the plasmon can be many eV wide, and another zero could have counted. Its energy hasn't been tested against measurement."], "values": {"unscreened_plasma_energy_of_free_electrons_eV": 3.56, "least_unscreened_plasma_energy_over_polarisations_eV": 2.16, "polarisation_of_plasmon_and_onset": "along a", "lowest_plasmon_eV": 14.12, "interband_onset_eV": null, "reflectance_percent": {"450 nm": 59, "550 nm": 61, "633 nm": 61, "650 nm": 60}, "permittivity_at_633_nm": {"ε1": 2.1, "ε2": 32}, "interband_ε2": {"0.5 eV": 60, "0.75 eV": 41, "1 eV": 31, "1.25 eV": 22, "1.5 eV": 25, "2 eV": 31, "3 eV": 19, "5 eV": 6.7}, "colour_CIELAB": {"L*": 82, "a*": 0, "b*": 1, "C*": 1}, "sunlight_absorbed_by_an_opaque_piece_percent": 39, "daylight_through_a_10_nm_film_percent": 16, "width_of_hyperbolic_range_eV": 0.0, "absorption_of_a_small_sphere_in_water_um2_per_um3": {"400 to 700 nm": 11, "700 to 1350 nm": 3.9}, "mean_interband_ε2_from_800_to_2500_nm": 33}, "structure": {"cell": {"a": 6.105, "b": 15.644, "c": 8.001}, "sites": [["Sr", "8f", 0, 0.1119, 0.4132], ["Al", "4a", 0, 0, 0], ["Al", "8e", 0.25, 0.2841, 0.25], ["Ge", "8e", 0.25, 0.4464, 0.25], ["Ge", "8f", 0, 0.1894, 0.048]], "relaxed_in": "r²SCAN", "starting_structure": "a calculated one from the Alexandria database"}, "ground_state": {"method": "r²SCAN", "program": "dft", "energy_above_hull_meV_per_atom": 137, "magnetic_order": "none"}, "notes_on_the_results": {"notes": ["The free electrons' plasma energy is 3.56 eV (4.5 along a, 2.2 along b and 3.6 along c). The plasmon is given for light polarised along a, where the crystal conducts best. With the transitions between bands, the lowest plasmon lies at 14.12 eV, where that polarisation's ε₁ rises through zero and ε₂, with the free electrons' part, is 0.24.", "Up to 8 eV, the mean ε₂ of the transitions between bands has a local peak of 31 at 1.9 eV. For light polarised along a, the ε₂ of the transitions between bands is already over 1 at 0.3 eV, the lowest energy that is looked at, so no onset is given. A clear window, in which it stays under 1 just above the plasmon, is looked for only where the plasmon lies under 5 eV.", "At 633 nm, by axis, ε is −4.3 + 21i along a, 13 + 36i along b and −2.9 + 37i along c. Depending on the polarisation, it reflects 59% along a, 59% along b and 64% along c, a contrast of 6 points by the unrounded values.", "The absorption of a small sphere of it in water has no strong, clear peak between 0.5 and 5 eV, but rises to 67 μm² per μm³ by 5 eV. The sphere's plasmon needs ε₁ near −3.5 and a small ε₂.", "From 0.43 eV to 2.32 eV, ε₁ is negative for one polarisation and positive for another, and that is the widest of several such stretches. But to count as hyperbolic it has to be larger in size than ε₂ in both, and no such range is 0.05 eV wide. Within that stretch it comes nearest at 1.24 eV, where ε is −19 + 20i along a, 19 + 21i along b and 7.7 + 27i along c."]}, "run_times": {"this_property": ["r²SCAN single point with independent-particle optics (18 atoms, 160 k-points, 80-point k-mesh for the optics, 216 bands, k·p interpolation between the k-points): 80 s on 16 vCPUs (Intel Xeon)."]}}